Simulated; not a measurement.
{"formula": "NiPd14Zn", "space_group": "Amm2", "property": "magnetocrystalline anisotropy and orbital moments", "method": {"name": "r²SCAN with spin–orbit coupling, in the projected form, by second variation, summed by tetrahedra, without the spins' canting", "program": "dft", "known_error": "On 20 ferromagnetic metals in our tests, given their measured structures and orders, it had the measured easy direction for 16 and the anisotropy constant within a factor of two for 10, but another order can reverse its sign. r²SCAN has no unique form for spins that can tilt. On 60 random magnets with small cells, in the DFT code but with smearing, older PAW data and coarser k-meshes, the spin–orbit part in its multicollinear form, which we trust less, differed from the projected form's by a median of 21%, and had the other sign for 6."}, "notes": ["The anisotropy is for 0 K, and includes the dipolar energy. We haven't tested the orbital moments against measurements.", "An element's sites are numbered as they come in the structure.", "The remaining notes are on the crystal's structure and ground state.", "r²SCAN can give a metal moments that are too large, or that the real one lacks, and can choose the wrong order."], "caution": "Some of these results are doubtful; see the notes after them.", "structure": {"cell": {"a": 8.978, "b": 5.525, "c": 9.463}, "sites": [["Ni", "2a", 0, 0, 0], ["Pd", "2b", 0.5, 0, 0.1498], ["Pd", "2b", 0.5, 0, 0.65], ["Pd", "4c", 0.2484, 0, 0.8198], ["Pd", "4c", 0.2486, 0, 0.3197], ["Pd", "4d", 0, 0.2492, 0.7464], ["Pd", "4e", 0.5, 0.2501, 0.9012], ["Pd", "8f", 0.2386, 0.2495, 0.0668], ["Zn", "2a", 0, 0, 0.4911]], "relaxed_in": "r²SCAN", "starting_structure": "a calculated one from the Alexandria database"}, "values": {"anisotropy_constant_MJ_per_m3": 0.11, "anisotropy_energy_meV_per_magnetic_atom": 0.16, "easy_axis": "c", "hard_axis": "a", "direction_is_clear_of_the_k_point_error": false, "spin_magnetisation_T": 0.26, "orbital_moments_μB": {"spins along c": {"Ni": 0.07, "Pd1": 0.049, "Pd2": 0.041, "Pd3": 0.043, "Pd4": 0.036, "Pd5": 0.033, "Pd6": 0.048, "Pd7": 0.032}, "spins along b": {"Ni": 0.077, "Pd1": 0.053, "Pd2": 0.044, "Pd3": 0.045, "Pd4": 0.04, "Pd5": 0.024, "Pd6": 0.047, "Pd7": 0.03}}}, "ground_state": {"method": "r²SCAN", "program": "dft", "energy_above_hull_meV_per_atom": 30, "magnetic_order": "ferromagnetic"}, "notes_on_the_results": {"notes": ["Spin–orbit coupling is added to the collinear state by second variation. In r²SCAN the spin moments within atomic spheres are Ni 1.23, Pd1 0.34, Pd2 0.33, Pd3 0.31, Pd4 0.30, Pd5 0.25, Pd6 0.39, Pd7 0.29 μB. The magnetic atoms are taken to be those of Ni.", "The easiest direction comes out as c. Spins along b cost 0.162 meV per magnetic atom more, and along a, the hardest, 0.406. The barrier between the first two is K = 0.111 MJ/m³, to within about 0.057 from the k-points and how they are summed. K is too near its error, so which direction is easier isn't settled.", "In meV per magnetic atom, the energy along b less that along c is made of +0.203 from spin–orbit coupling in second variation with smearing, −0.044 from removing the smearing and +0.003 from the dipolar fields between the atoms (without a sample's shape). Half the change in each element's spin–orbit energy is Ni −0.003, Pd +0.146, Zn −0.001. That splits what two elements cause together equally between them, and would add up to the first part if second order were exact.", "Orbital moments are means over a site's atoms, projected on orthogonalised (Löwdin) atomic orbitals, in second variation, and positive where parallel to the atom's spin.", "The anisotropy field 2|K|/M would be 1.06 T and the hardness 1.42, but no field, magnetic hardness or energy product is given as a value, since K's sign isn't settled.", "The dipolar part is summed over the spin density of the run without spin–orbit coupling. It leaves out each atom's field on itself, taking an atom to be all the points that lie nearest to it.", "In its projected form, r²SCAN sees the spin density only along the direction that is being tested, so a tilt of the spins away from that direction has no exchange field. Symmetry lets the spins cant when they lie along some of these directions. The projected form leaves out the energy of that canting, which can exceed the whole anisotropy, and reverse its sign.", "The finest k-mesh has 4,860 points. The directions' energies are summed on it by tetrahedra, which have no smearing but converge more slowly with the k-mesh. The density, the spin and orbital moments and the elements' shares have a Gaussian smearing of 0.1 eV. The PAW data and the cutoff, of 528 eV, are the defaults of the DFT code."]}, "run_times": {"this_property": ["r²SCAN single point (16 atoms, 180 k-points, spin-polarised): 3.4 min on 8 vCPUs (Intel Xeon).", "NumPy and SciPy, dipolar sum over the spin density: 17 s on 8 vCPUs (Intel Xeon).", "r²SCAN single point with force-theorem magnetic anisotropy, continued from the converged state, 2 runs (16 atoms, 180 k-points, spin-polarised): 21 min (1,440-point k-mesh for the non-self-consistent bands) and 58 min (4,860-point k-mesh for the non-self-consistent bands) on 8 vCPUs (Intel Xeon).", "Together these used 11 vCPU-hours."]}}